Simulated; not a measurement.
{"formula": "FeCo6Ga", "space_group": "P-6m2", "property": "magnetic ground state among collinear orders", "method": {"name": "r²SCAN", "program": "dft", "known_error": "On metals of V to Ni other than oxides and halides in our tests, it told rightly whether a magnet has a net moment or is an antiferromagnet in 82 of 96, made strong magnets' net moments 14% too large on average, and gave moments to 13 of 22 that have no magnetic order. Its competing phases and elements may have used any of our builds. Put on one zero, their energies agreed within 0.13 meV per atom in nine of ten, but about one magnetic run in fifty ended in another state."}, "notes": ["The moments are spins alone, and a site's is that within a sphere whose radius is about 0.4 of its atom's shortest bond.", "A label such as Co1 counts that element's sites, in the structure's order.", "Moments that are too large can reverse the polarisation's sign, as they do in iron.", "r²SCAN puts the magnetic metals Cr, Fe and Co too low in energy beside many of their compounds, so one that has been made can seem unstable, most of all where that element is among its competing phases.", "In our tests r²SCAN made most magnetic metals' net moments too large, a few by over half. A weak moment can be several times too large, and even a large one may not be real."], "caution": "Some of these results are doubtful; see the notes after them.", "values": {"magnetic_order": "ferromagnetic", "kind_of_order_is_decided_in_this_method": true, "net_moment_μB_per_formula_unit": 13.09, "magnetisation_T": 1.7, "site_moments_μB": {"Fe": 2.95, "Co1": 1.86, "Co2": 1.82, "Ga": -0.07}, "spin_polarisation_at_fermi_level_percent": -66, "list_of_orders": [{"order": "parallel spins", "energy_meV_per_magnetic_atom": 0}, {"order": "spins opposed in none of the Co1–Co1 pairs at 2.48 Å, half of the Co1–Co2 pairs at 2.50 Å and none of the Co1–Fe pairs at 2.51 Å", "energy_meV_per_magnetic_atom": 117}, {"order": "Co opposed to Fe (spins opposed in none of the Co1–Co1 pairs at 2.48 Å, none of the Co1–Co2 pairs at 2.50 Å and all of the Co1–Fe pairs at 2.51 Å)", "energy_meV_per_magnetic_atom": 152}]}, "structure": {"cell": {"a": 5.024, "c": 4.1}, "sites": [["Fe", "1a", 0, 0, 0], ["Co", "3j", 0.5023, 0.4977, 0], ["Co", "3k", 0.8322, 0.1678, 0.5], ["Ga", "1d", "1/3", "2/3", 0.5]], "relaxed_in": "r²SCAN", "starting_structure": "a calculated one from the Alexandria database"}, "ground_state": {"method": "r²SCAN", "program": "dft", "energy_above_hull_meV_per_atom": 152}, "notes_on_the_results": {"notes": ["By their coarse meshes of k-points, the list's energies can be several meV off.", "The polarisation is averaged over about 0.1 eV, and is negative since it favours the minority spin.", "This is the lowest state found from 12 collinear starts. The list's distances and energies, per Fe or Co atom, are from rougher runs with fewer k-points, on the structure relaxed from parallel spins. With the two compared states relaxed and with the full k-points, the best other state lies 95 meV per Fe or Co atom higher. The list leaves out further states, from +173 up."]}}